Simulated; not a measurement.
{"formula": "TaFeRu2", "space_group": "Fm-3m", "property": "relaxed structure and formation energy", "method": {"name": "r²SCAN", "program": "dft", "known_error": "On magnetic metals in our tests, it missed measured formation enthalpies by 0.08 eV per atom and volumes by 2% on average. Its competing phases and elements may have used any of our builds. Put on one zero, their energies agreed within 0.13 meV per atom in nine of ten, but about one magnetic run in fifty ended in another state."}, "notes": ["A learned potential took the relaxation's first steps, and DFT finished it. No distortion of lower symmetry was looked for, except any that an order of spins or orbitals brings, so the crystal may be unstable against one.", "The values with spin–orbit coupling rest on a further run, with no atom moved and the spins started along c. All the others leave it out.", "The hull is built from a list of measured and predicted phases of these elements, in the same method. Most of those were relaxed by a learned potential and then loosely by DFT, which in a few left the potential's cell as it was.", "In our tests the cohesive energies of 22 transition metals missed by 0.4 eV per atom on average, and a compound carries its elements' errors in proportion.", "The states at the Fermi level are averaged over about 0.1 eV.", "The formation energy is relative to bcc Ta, ferromagnetic bcc Fe and hcp Ru.", "Our list of phases has no other structure of this formula, so none was compared.", "The relaxed crystal is itself among the listed phases, one from the Materials Project.", "r²SCAN puts the magnetic metals Cr, Fe and Co too low in energy beside many of their compounds, so one that has been made can seem unstable, most of all where that element is among its competing phases. In our tests, the formation energies of CoSb, Co₂P, Zr₂Co, HfCo₂, FeGe, FeSi and Cr₃Si lay about 0.1 to 0.2 eV per atom above measured ones, but those of Pt's alloys with Cr or Fe (CrPt₃, FePt, FePt₃ and Fe₃Pt) lay about as far below.", "The magnetic orders were compared without spin–orbit coupling, which is strong on Ru, and can change which is lowest.", "r²SCAN can give a metal moments that are too large, or that the real one lacks, and can choose the wrong order."], "structure": {"cell": {"a": 6.149}, "sites": [["Ta", "4a", 0, 0, 0], ["Fe", "4b", 0.5, 0.5, 0.5], ["Ru", "8c", 0.25, 0.25, 0.25]], "relaxed_in": "r²SCAN", "before_relaxation": {"source": "a calculated one from the Open Quantum Materials Database", "space_group": "Fm-3m", "cell": {"a": 6.172}, "sites": [["Ta", "4a", 0, 0, 0], ["Fe", "4b", 0.5, 0.5, 0.5], ["Ru", "8c", 0.25, 0.25, 0.25]]}}, "values": {"formation_energy_eV_per_atom": -0.312, "energy_above_hull_meV_per_atom": 0, "cohesive_energy_eV_per_atom": 6.62, "band_gap_eV": 0.0, "states_at_fermi_level_per_eV_per_atom": 0.24, "unenhanced_sommerfeld_coefficient_mJ_per_K2_per_mol_of_atoms": 0.57, "density_g_per_cm3": 12.54, "volume_Å3_per_atom": 14.53, "magnetic_order": "ferromagnetic", "kind_of_order_is_decided_in_this_method": true, "net_moment_μB_per_formula_unit": 4.76, "formation_energy_with_spin_orbit_eV_per_atom": -0.316, "band_gap_with_spin_orbit_eV": 0.0, "states_at_fermi_level_with_spin_orbit_per_eV_per_atom": 0.24, "dimensions_of_bonding": 3, "is_polar": false, "nearest_neighbours_Å": {"Fe–Ru": 2.66, "Ta–Ru": 2.66}, "neighbours": {"Ta": "8 Ru at 2.66 Å and 6 Fe at 3.07 Å", "Fe": "8 Ru at 2.66 Å and 6 Ta at 3.07 Å", "Ru": "4 Ta at 2.66 Å, 4 Fe at 2.66 Å and 6 Ru at 3.07 Å"}, "lowest_mixture_of_other_formulas": [{"formula": "Ta3Ru5", "space_group": "Pbam", "share_of_atoms": 0.667, "formation_energy_eV_per_atom": -0.401, "structure_is_by_analogy": true}, {"formula": "Fe", "share_of_atoms": 0.25}, {"formula": "Ru", "share_of_atoms": 0.083}], "energy_above_that_mixture_meV_per_atom": -45}, "notes_on_the_results": {"notes": ["Its electrons could fill whole bands, but these overlap the next by at least 1.73 eV."]}, "run_times": {"relaxation_and_ground_state": ["The learned potential PET-OMat, first guess at the structure, which DFT may not use (4 atoms): 9 s on 4 vCPUs (Intel Xeon).", "r²SCAN single point, 8 runs: from 5 s (4 atoms, 9×9×9 k-mesh, light settings) to 24 s (8 atoms, 768 k-points, spin-polarised) on 4 vCPUs (AMD EPYC), summing to 92 s.", "r²SCAN single point, 4 runs (spin-polarised): from 8 s (16 atoms, 256 k-points, light settings) to 19 s (16 atoms, 432 k-points) on 16 vCPUs (AMD EPYC), summing to 49 s.", "r²SCAN relaxation (4 atoms, 9×9×9 k-mesh, spin-polarised, 4 steps): 8 s on 4 vCPUs (AMD EPYC).", "r²SCAN relaxation, 6 runs (spin-polarised): from 9 s (4 atoms, 15×15×15 k-mesh, 4 steps) to 35 s (16 atoms, 432 k-points, 4 steps) on 16 vCPUs (AMD EPYC), summing to 97 s.", "r²SCAN single point with band energies (4 atoms, 15×15×15 k-mesh, bands at 132 k-points, spin-polarised): 18 s on 4 vCPUs (AMD EPYC).", "r²SCAN single point with density of states (4 atoms, 13×13×13 k-mesh, spin-polarised): 13 s on 4 vCPUs (AMD EPYC).", "r²SCAN+SOC single point with density of states (4 atoms, 13×13×13 k-mesh): 17 s on 16 vCPUs (AMD EPYC).", "Together these used 53 vCPU-minutes."]}}